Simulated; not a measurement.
{"material": "amorphous As₂₅Ge₇Sb₆Te₆₂", "family": "infrared chalcogenide glasses", "design": {"base": "Te", "second": "Sb", "second_percent": 6, "third": "Ge", "third_percent": 7, "fourth": "As", "fourth_percent": 25}, "nominal_atomic_percent": {"As": 25.0, "Ge": 7.0, "Sb": 6.0, "Te": 62.0}, "method": "One cell of this glass, which learned potentials quenched from the melt and DFT then relaxed. One cell's values scatter about the glass's. The melts were cooled under a load, which was chosen to bring six trial glasses near their measured densities. So fast a quench leaves more disorder than a real glass has, and the composition may really crystallise or unmix. VASP then calculated the cells in r²SCAN+rVV10 at one k-point, without spin. A cell counts as relaxed if no force is over 0.15 eV/Å. A learned potential proposes how the ions follow a strain or a field, and directions in which it slides are pinned. That can leave one cell's modulus a fifth too high. The moduli are Voigt's averages, an upper bound. Neighbours are counted within 0.4 Å of the sum of their covalent radii but not across four-membered rings, and their means are over the atoms. The mean bond length averages each kind of bond's median. The formation energy is from the elements' crystals and molecules, whose runs had their own cutoff and k-meshes, with no correction. The electrons' responses are plain r²SCAN's. The spectrum is of independent electrons on a finer mesh, with the empty bands raised by HSE06's shift. Tauc's line is fitted where α is 100,000 to 400,000 per cm. The index is at 1550 nm, from that spectrum alone. The index leaves out the defects' absorption, below the Tauc gap or under 0.25 eV in r²SCAN. A nearly gapless cell's index can be a fifth from the others'.", "check_against_measurements": {"summary": "Against measurements on chalcogenide films and glasses, this method's mean error, and its root-mean-square error in a change, were: density 3% low and 4% (32 cases, and 1 with no value); Young's modulus 14% low and 20% (32 cases); index 7% high and 11% (18 cases); dielectric constant κ 4% high and 24% (8 cases, and 2 with no value); Tauc gap 22% low and 29% (27 cases). Over amorphous materials of all sorts, they were 1% high and 2% for 50 bond lengths, and 1% high and 13% for 53 coordination numbers. Between like materials the Tauc gap did no better than predicting no change. There were too few cases to judge dielectric constant κ. No formation energy or thermal conductivity was compared.", "properties": {"density": {"bar": "met", "least_change_taken_as_resolved": "10%"}, "Young's modulus": {"bar": "missed, with an error in a change of 20%, against a bar of 13% and 44% for predicting no change", "least_change_taken_as_resolved": "22%"}, "refractive index": {"bar": "missed, with an error in a change of 11%, against a bar of 3.5% and 22% for predicting no change", "least_change_taken_as_resolved": "13%"}, "mean bond length": {"bar": "missed, with an error in a change of 2.7% among films, against a bar of 2% and 22% for predicting no change", "least_change_taken_as_resolved": "4%"}, "mean coordination number": {"bar": "missed, with an error in a change of 13% (15% among films), against a bar of 10% and 69% for predicting no change", "least_change_taken_as_resolved": "17%"}}, "failed": {"Tauc gap, between like materials": "an error in a change of 29%, against a bar of 9% and 24% for predicting no change"}}, "atoms_in_the_cell": {"As": 26, "Ge": 7, "Sb": 6, "Te": 64}, "density_g_per_cm3": 5.346, "youngs_modulus_gpa": 18.487, "mean_coordination": 2.602, "mean_bond_length_angstrom": 2.704, "formation_energy_ev_per_atom": 0.097, "bulk_modulus_gpa": 15.602, "shear_modulus_gpa": 7.097, "failures": [], "structure_from_the_learned_potential": {"cubic_cell_side_angstrom": 15.076, "positions_angstrom": {"As": [[11.475, 5.99, 4.287], [0.193, 2.871, 2.175], [7.403, 9.23, 14.745], [0.004, 0.091, 4.957], [6.164, 9.156, 8.05], [7.988, 14.721, 12.601], [6.878, 14.198, 10.412], [14.563, 4.779, 12.976], [4.91, 0.716, 0.776], [7.832, 10.69, 7.045], [5.29, 13.476, 1.567], [2.681, 7.391, 3.317], [10.709, 5.823, 14.317], [8.963, 11.326, 9.16], [5.413, 5.982, 12.962], [9.226, 8.685, 6.41], [1.096, 3.22, 11.868], [12.851, 3.04, 13.427], [7.123, 1.705, 1.143], [12.73, 8.67, 8.27], [6.342, 4.093, 1.042], [7.503, 1.342, 3.585], [12.568, 7.47, 14.137], [11.976, 4.08, 9.78], [6.957, 11.686, 10.64], [12.178, 4.221, 0.421]], "Ge": [[2.062, 5.223, 10.781], [12.56, 14.97, 2.043], [8.656, 4.424, 1.774], [8.787, 13.778, 8.899], [14.764, 10.907, 10.965], [2.618, 12.289, 9.574], [13.575, 5.591, 10.866]], "Sb": [[3.893, 9.972, 6.871], [11.605, 8.62, 3.833], [5.136, 2.553, 11.575], [12.889, 11.554, 14.522], [7.537, 2.148, 7.278], [14.715, 4.005, 5.753]], "Te": [[4.942, 13.964, 4.135], [2.367, 5.743, 14.966], [14.63, 13.792, 0.78], [5.773, 11.137, 13.888], [3.101, 7.134, 6.749], [5.396, 15.046, 13.3], [10.467, 1.864, 7.073], [12.826, 9.982, 5.979], [12.268, 7.732, 11.524], [2.206, 7.193, 12.497], [14.245, 1.639, 7.327], [4.349, 10.438, 4.115], [10.11, 11.664, 4.285], [14.943, 9.969, 13.367], [8.516, 12.128, 12.817], [11.793, 13.128, 11.712], [2.842, 12.718, 0.938], [4.454, 4.993, 9.624], [4.828, 12.558, 8.224], [3.641, 3.973, 7.148], [5.574, 7.401, 0.139], [2.712, 12.942, 12.082], [7.855, 2.306, 10.063], [14.894, 1.67, 14.967], [6.27, 7.71, 11.206], [13.743, 2.155, 10.038], [7.037, 7.147, 6.551], [10.575, 13.497, 0.818], [1.795, 13.461, 5.891], [8.643, 3.678, 4.28], [15.033, 13.467, 11.657], [13.14, 2.627, 3.777], [3.655, 10.106, 0.37], [2.885, 4.757, 3.035], [0.719, 13.748, 8.472], [10.936, 9.422, 14.763], [4.976, 1.717, 4.177], [12.545, 5.579, 6.639], [13.081, 13.502, 4.26], [10.962, 0.119, 9.287], [3.145, 1.013, 10.104], [6.795, 9.354, 3.429], [14.289, 11.082, 1.848], [1.691, 0.904, 3.12], [7.344, 4.227, 13.345], [10.318, 14.349, 5.379], [10.598, 3.847, 11.933], [3.058, 3.053, 13.656], [10.246, 7.786, 8.642], [5.608, 4.842, 3.687], [13.545, 6.828, 2.761], [8.154, 11.541, 2.362], [1.633, 9.856, 9.561], [12.716, 11.118, 9.342], [0.324, 6.088, 9.052], [9.58, 6.803, 1.528], [10.17, 2.582, 0.703], [1.147, 8.011, 1.24], [4.292, 1.263, 7.659], [0.837, 7.537, 5.16], [8.58, 8.471, 12.513], [7.637, 14.221, 6.604], [7.738, 4.862, 8.577], [11.244, 15.047, 13.668]]}}, "structure_relaxed_by_dft": {"cubic_cell_side_angstrom": 15.221, "positions_angstrom": {"As": [[11.969, 5.918, 4.071], [0.549, 2.649, 2.007], [7.451, 9.299, 14.786], [0.049, 0.104, 5.013], [6.053, 9.426, 8.228], [7.973, 14.908, 12.986], [6.983, 14.475, 10.65], [14.566, 4.861, 13.025], [4.878, 0.677, 0.924], [7.777, 10.918, 7.206], [5.379, 13.54, 1.526], [2.812, 7.482, 3.423], [10.703, 5.873, 14.324], [8.932, 11.473, 9.35], [5.272, 6.117, 13.03], [9.191, 8.888, 6.526], [0.934, 3.268, 11.929], [12.799, 3.112, 13.308], [7.154, 1.65, 1.086], [12.826, 8.733, 8.35], [6.343, 4.038, 1.058], [7.691, 1.263, 3.497], [12.572, 7.557, 14.193], [12.094, 4.318, 9.683], [6.906, 11.941, 10.766], [12.166, 4.212, 0.207]], "Ge": [[2.003, 5.257, 10.882], [12.761, 15.099, 2.096], [8.716, 4.427, 1.649], [8.895, 13.957, 9.127], [14.93, 10.894, 11.175], [2.776, 12.391, 9.911], [13.647, 5.785, 10.915]], "Sb": [[3.874, 10.113, 6.824], [11.404, 8.563, 4.046], [5.068, 2.56, 11.734], [13.015, 11.608, 14.722], [7.858, 2.368, 7.317], [15.131, 4.064, 5.745]], "Te": [[5.41, 13.925, 4.154], [2.381, 5.739, 15.136], [14.801, 13.829, 0.879], [5.737, 11.108, 13.825], [3.058, 7.343, 6.726], [5.314, 0.024, 13.529], [10.698, 1.962, 7.26], [12.863, 9.967, 6.047], [12.301, 7.917, 11.593], [2.175, 7.17, 12.682], [14.595, 1.717, 7.328], [4.674, 10.502, 4.151], [10.205, 11.875, 4.426], [15.028, 9.893, 13.576], [8.379, 12.292, 13.196], [11.749, 13.043, 11.673], [2.903, 12.703, 1.118], [4.44, 5.06, 9.775], [5.004, 12.675, 8.569], [3.509, 4.059, 7.329], [5.767, 7.354, 0.106], [2.571, 13.237, 12.368], [7.736, 2.322, 10.111], [14.792, 1.515, 15.113], [6.23, 7.838, 11.329], [13.917, 2.441, 9.956], [7.077, 7.308, 6.873], [10.72, 13.631, 0.844], [1.928, 13.723, 6.131], [8.836, 3.605, 4.141], [15.009, 13.454, 11.838], [13.694, 2.712, 3.646], [3.907, 10.066, 0.586], [2.958, 4.847, 3.114], [0.905, 13.963, 8.706], [10.972, 9.507, 14.895], [5.175, 1.526, 4.214], [12.881, 5.604, 6.502], [13.207, 13.683, 4.442], [11.136, 0.046, 9.504], [2.941, 0.774, 9.995], [7.078, 9.248, 3.519], [14.242, 11.153, 1.96], [1.878, 0.651, 3.202], [7.07, 4.129, 13.14], [10.352, 14.542, 5.527], [10.676, 3.92, 11.801], [2.898, 3.119, 13.8], [10.326, 7.936, 8.699], [5.718, 4.724, 3.636], [13.688, 7.443, 2.712], [8.409, 11.353, 2.355], [1.817, 9.975, 9.858], [13.055, 11.204, 9.33], [0.342, 6.374, 9.205], [9.731, 6.817, 1.416], [10.088, 2.592, 0.372], [1.557, 8.364, 1.172], [4.163, 1.374, 7.669], [0.778, 7.703, 5.039], [8.629, 8.503, 12.573], [7.725, 14.531, 6.841], [7.802, 5.006, 8.829], [11.195, 14.984, 13.654]]}}, "run_times": ["melt and quench on a learned NEP in LAMMPS, and an anneal on PET-MAD-S 1.6, 6 runs (97 to 103 atoms): 1,102 to 1,328 s each on 4 vCPUs (AMD EPYC).", "r²SCAN+rVV10 relaxation in VASP, 6 runs (97 to 103 atoms): 876 to 3,012 s each on 16 vCPUs (AMD EPYC, Intel Xeon).", "r²SCAN response to a field in VASP, with no result, 3 runs: 60 to 14,228 s each on 16 vCPUs (AMD EPYC, Intel Xeon).", "r²SCAN+rVV10 elastic constants in VASP, 6 runs (97 to 103 atoms): 1,189 to 2,687 s each on 16 vCPUs (AMD EPYC, Intel Xeon).", "HSE06 levels in VASP, 4 runs (97 to 103 atoms): 212 to 338 s each on 16 vCPUs (AMD EPYC, Intel Xeon).", "r²SCAN optical spectrum in VASP, 4 runs (97 to 103 atoms): 566 to 767 s each on 16 vCPUs (AMD EPYC).", "r²SCAN response to a field in VASP (103 atoms): 4,338 s on 16 vCPUs (AMD EPYC).", "r²SCAN+rVV10 force constants in VASP (103 atoms): 546 s on 16 vCPUs (Intel Xeon)."]}